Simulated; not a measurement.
{"formula": "Pt2Bi5", "space_group": "C2/c", "property": "orbital make-up of the electronic states", "method": {"name": "r²SCAN+rVV10, with Löwdin's projections of the states", "program": "our DFT code", "known_error": "In our tests on 61 crystals, our DFT code and VASP agreed within 0.05 eV on a centre and 1 point on a share nine times in ten, but another choice of orbitals often changes a share by 10 to 60% of itself, and typically moves a centre by 0.1 eV, or by 0.3 for an early metal's d and 0.7 for a metal's p."}, "notes": ["Our DFT code projects the states on free atoms' orbitals, made orthogonal by Löwdin's method, and our own script averages over energy, so counts and shares are approximate.", "A shell's centre is the mean energy of the middle 80% of its filled states, over all its element's atoms, and its marks are the means around their 10% and 90% points. Its count includes its share of the bonds, so a formally empty shell has one too.", "Energies are from the Fermi level, and states are counted down to −12 eV, or −17 for Bi 6s and Bi 6p. A shell may have gaps between its marks, so its centre is a mean and needn't be a level. Weight in a distant band can pull a mark far out, and the centre too.", "Densities of states are of both spins, and are converged to about 5%, except beside narrow peaks and in dips. Those at the Fermi level are averaged over about 0.1 eV, so beside a steep edge they take in its tail.", "The rest of the states lies in shells that aren't named, such as most elements' outer s, or in no orbital, as between the atoms. Most metals' empty p shells aren't projected on, so their neighbours' counts and shares take in part of that weight.", "These states are calculated without spin–orbit coupling, which would split Bi 6p and Pt 5d."], "values": {"filled_shells": {"Pt 5d": {"electrons_per_atom": 9.0, "centre_eV": -3.53, "lower_mark_eV": -4.9, "upper_mark_eV": -2.0}, "Bi 6s": {"electrons_per_atom": 1.9, "centre_eV": -10.92, "lower_mark_eV": -12.5, "upper_mark_eV": -5.8}, "Bi 6p": {"electrons_per_atom": 3.1, "centre_eV": -2.95, "lower_mark_eV": -6.5, "upper_mark_eV": -0.5}}, "states_at_the_fermi_level_per_eV_per_atom": 0.45, "mean_states_per_eV_per_atom_in_ranges_from_the_fermi_level": {"−1.5 to 0 eV": 0.56, "−0.3 to 0 eV": 0.5, "0 to 0.3 eV": 0.45, "0 to 1.5 eV": 0.38}, "shares_at_the_fermi_level_percent": {"Bi 6p": 78, "Pt 5d": 11, "Bi 6s": 6, "the rest": 6}, "states_at_the_fermi_level_per_eV_per_atom_of_its_element": {"Pt 5d": 0.17, "Bi 6s": 0.036, "Bi 6p": 0.48}}, "structure": {"cell": {"a": 16.609, "b": 6.84, "c": 6.7, "beta": 97.2}, "sites": [["Pt", "8f", 0.1474, 0.2473, 0.2878], ["Bi", "4e", 0, 0.0536, 0.25], ["Bi", "8f", 0.0895, 0.4027, 0.9142], ["Bi", "8f", 0.1953, 0.1258, 0.6818]], "relaxed_in": "r²SCAN+rVV10", "starting_structure": "a calculated one from the Alexandria database"}, "ground_state": {"method": "r²SCAN+rVV10", "program": "our DFT code", "energy_above_hull_meV_per_atom": 53, "magnetic_order": "none"}, "notes_on_the_results": {"notes": ["Within 1.5 eV of the Fermi level the density of states, per eV and atom and averaged over about 0.1 eV, is highest (0.67) at the lower end of that range. Within 1.5 eV of the Fermi level it is lowest (0.30) at +1.05 eV."]}, "run_times": {"this_property": ["Our DFT code, r²SCAN+rVV10 single point with density of states (14 atoms, 6×6×6 k-mesh, 1,210-point k-mesh for the density of states): 87 s on 16 vCPUs (AMD EPYC)."]}}